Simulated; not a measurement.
{"formula": "CaIr2Al5", "space_group": "Immm", "property": "optical response and colour of a metal", "method": {"name": "r²SCAN", "program": "dft", "known_error": "In our tests on 21 metals, its reflectance near 633 nm missed the measured one by 4 percentage points in the median, but by 19 to 28 in copper, TiN and AuAl₂, and in an earlier test by 38 in VN."}, "notes": ["The spectrum is that of independent particles, without local fields or spin–orbit coupling. The free electrons' damping isn't calculated, but taken as 0.1 eV. The transitions between bands are smeared by 0.1 eV, and their lifetimes, which would smooth peaks and dips, are left out.", "A reflectance is a flat surface's at normal incidence, and the colour is that of its mirror reflection in daylight. They and ε are means over polarisations. The film is free-standing and has that mean ε, and the sunlight is AM1.5G. The sphere is far smaller than the wavelength, and a value for a range is a mean over photon energy.", "The lowest plasmon is taken as the first energy at which ε₁ rises through zero with an ε₂ under 2, or under 5 if that zero is sharp. The strongest peak of energy loss can lie far higher. Over 8 eV ε₁ often grazes zero, so the plasmon can be many eV wide, and another zero could have counted. Its energy hasn't been tested against measurement."], "structure": {"cell": {"a": 3.892, "b": 7.383, "c": 10.03}, "sites": [["Ca", "2a", 0, 0, 0], ["Ir", "4j", 0.5, 0, 0.2603], ["Al", "2d", 0.5, 0, 0.5], ["Al", "8l", 0, 0.192, 0.3444]], "relaxed_in": "r²SCAN", "starting_structure": "a calculated one from the Open Quantum Materials Database"}, "values": {"unscreened_plasma_energy_of_free_electrons_eV": 4.65, "least_unscreened_plasma_energy_over_polarisations_eV": 3.94, "polarisation_of_plasmon_and_onset": "along a", "lowest_plasmon_eV": 16.85, "interband_onset_eV": null, "reflectance_percent": {"450 nm": 48, "550 nm": 50, "633 nm": 57, "650 nm": 59}, "permittivity_at_633_nm": {"ε1": -5.6, "ε2": 13}, "interband_ε2": {"0.5 eV": 80, "0.75 eV": 46, "1 eV": 38, "1.25 eV": 30, "1.5 eV": 21, "2 eV": 13, "3 eV": 11, "5 eV": 7.9}, "plasmonic_quality_−ε1/ε2_at_633_nm": 0.44, "colour_CIELAB": {"L*": 77, "a*": 4, "b*": 3, "C*": 5}, "sunlight_absorbed_by_an_opaque_piece_percent": 38, "daylight_through_a_10_nm_film_percent": 33, "width_of_hyperbolic_range_eV": 0.0, "absorption_of_a_small_sphere_in_water_um2_per_um3": {"400 to 700 nm": 20, "700 to 1350 nm": 5.2}, "mean_interband_ε2_from_800_to_2500_nm": 40}, "ground_state": {"method": "r²SCAN", "program": "dft", "energy_above_hull_meV_per_atom": 99, "magnetic_order": "none"}, "notes_on_the_results": {"notes": ["The free electrons' plasma energy is 4.65 eV (5.6 along a, 3.9 along b and 4.3 along c). The plasmon is given for light polarised along a, where the crystal conducts best. That polarisation's ε₁ first rises through zero at 3.62 eV, but with an ε₂ of 6.9 that is too damped to count as a plasmon. The lowest zero that is sharp, or has little loss, is the plasmon at 16.85 eV.", "For light polarised along a, the ε₂ of the transitions between bands is already over 1 at 0.3 eV, the lowest energy that is looked at, so no onset is given. A clear window, in which it stays under 1 just above the plasmon, is looked for only where the plasmon lies under 5 eV.", "At 633 nm, by axis, ε is −5.2 + 14i along a, −10 + 12i along b and −1.3 + 12i along c. Depending on the polarisation, it reflects 57% along a, 67% along b and 48% along c, a contrast of 19 points.", "The absorption of a small sphere of it in water has no strong, clear peak between 0.5 and 5 eV, but rises to 67 μm² per μm³ by 5 eV. The sphere's plasmon needs ε₁ near −3.5 and a small ε₂.", "From 3.62 eV to 4.98 eV, ε₁ is negative for one polarisation and positive for another, and that is the widest of several such stretches. But to count as hyperbolic it has to be larger in size than ε₂ in both, and no such range is 0.05 eV wide. Within that stretch it comes nearest at 4.43 eV, where ε is −0.88 + 9.4i along a, −1.1 + 8.7i along b and 1.1 + 8.8i along c."]}, "run_times": {"this_property": ["r²SCAN single point with independent-particle optics (8 atoms, 432 k-points, 216-point k-mesh for the optics, 90 bands, k·p interpolation between the k-points): 53 s on 4 vCPUs (AMD EPYC)."]}}